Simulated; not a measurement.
{"formula": "LaPdTl", "space_group": "P-62m", "property": "Bader charges", "method": {"name": "r²SCAN, with Bader's analysis of the density", "program": "our DFT code", "known_error": "In our tests on over 100 crystals, our DFT code's and VASP's mean charges of an element differed by 0.01 e in the median, and by about 0.3 e at most, in perchlorates, where our DFT code's match a calculation with all the electrons."}, "notes": ["Sites are numbered by element in the order of the structure's list, and are given only where an element's atoms differ by 0.05 e or more.", "A Bader charge is not an oxidation state: in a salt it's usually smaller, and in an alloy it also counts how the atoms share the space.", "Our own script averages the atoms' charges, and gives any maximum of the density on a bond between two like atoms of a non-metal or metalloid to those atoms.", "Electrons between the atoms, as in an electride, count as an atom's unless the density has a maximum there.", "The values leave out spin–orbit coupling."], "structure": {"cell": {"a": 7.977, "c": 4.021}, "sites": [["La", "3f", 0.409, 0, 0], ["Pd", "1a", 0, 0, 0], ["Pd", "2d", "1/3", "2/3", 0.5], ["Tl", "3g", 0.7428, 0, 0.5]], "relaxed_in": "r²SCAN", "starting_structure": "a measured one from the Crystallography Open Database"}, "values": {"mean_charges_e": {"La": 1.46, "Pd": -1.02, "Tl": -0.44}, "charges_of_unlike_sites_e": {"Pd1": -0.71, "Pd2": -1.17}, "mean_basin_volumes_Å3": {"La": 22.8, "Pd": 24.2, "Tl": 26.9}}, "ground_state": {"method": "r²SCAN", "program": "our DFT code", "energy_above_hull_meV_per_atom": 0, "magnetic_order": "none"}, "run_times": {"this_property": ["Our DFT code, r²SCAN single point with Bader charges (9 atoms, 588 k-points): 44 s on 4 vCPUs (AMD EPYC)."]}}